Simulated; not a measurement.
{"formula": "Sc4GaC2Sb", "space_group": "P-6m2", "property": "orbital make-up of the electronic states", "method": {"name": "r²SCAN, with Löwdin's projections of the states", "program": "our DFT code", "known_error": "In our tests on 61 crystals, our DFT code and VASP agreed within 0.05 eV on a centre and 1 point on a share nine times in ten, but another choice of orbitals often changes a share by 10 to 60% of itself, and typically moves a centre by 0.1 eV, or by 0.3 for an early metal's d and 0.7 for a metal's p."}, "notes": ["Our DFT code projects the states on free atoms' orbitals, made orthogonal by Löwdin's method, and our own script averages over energy, so counts and shares are approximate.", "A shell's centre is the mean energy of the middle 80% of its filled states, over all its element's atoms, and its marks are the means around their 10% and 90% points. Its count includes its share of the bonds, so a formally empty shell has one too.", "Energies are from the Fermi level, and states are counted down to −17 eV. A shell may have gaps between its marks, so its centre is a mean and needn't be a level. Weight in a distant band can pull a mark far out, and the centre too.", "Densities of states are of both spins, and are converged to about 5%, except beside narrow peaks and in dips. Those at the Fermi level are averaged over about 0.1 eV, so beside a steep edge they take in its tail.", "The rest of the states lies in shells that aren't named, such as most elements' outer s, or in no orbital, as between the atoms. Most metals' empty p shells aren't projected on, so their neighbours' counts and shares take in part of that weight.", "The d shell of Sc is wide enough to take in part of the neighbours' states, so its weight in the filled states and at the Fermi level can be too high.", "These states are calculated without spin–orbit coupling, which would split Sb 5p."], "structure": {"cell": {"a": 3.364, "c": 14.364}, "sites": [["Sc", "2g", 0, 0, 0.3307], ["Sc", "2h", "1/3", "2/3", 0.161], ["Ga", "1a", 0, 0, 0], ["C", "2i", "2/3", "1/3", 0.2504], ["Sb", "1d", "1/3", "2/3", 0.5]], "relaxed_in": "r²SCAN", "starting_structure": "a calculated one from the Open Quantum Materials Database"}, "values": {"filled_shells": {"Sc 3d": {"electrons_per_atom": 1.7, "centre_eV": null, "lower_mark_eV": null, "upper_mark_eV": -0.5}, "Ga 4s": {"electrons_per_atom": 1.4, "centre_eV": -5.41, "lower_mark_eV": -7.4, "upper_mark_eV": -2.7}, "Ga 4p": {"electrons_per_atom": 2.3, "centre_eV": -1.48, "lower_mark_eV": null, "upper_mark_eV": -0.4}, "C 2p": {"electrons_per_atom": 3.5, "centre_eV": -2.09, "lower_mark_eV": -3.3, "upper_mark_eV": -1.3}, "Sb 5s": {"electrons_per_atom": 1.7, "centre_eV": -9.67, "lower_mark_eV": -11.7, "upper_mark_eV": -5.5}, "Sb 5p": {"electrons_per_atom": 3.6, "centre_eV": -3.21, "lower_mark_eV": null, "upper_mark_eV": -1.1}}, "states_at_the_fermi_level_per_eV_per_atom": 0.21, "mean_states_per_eV_per_atom_in_ranges_from_the_fermi_level": {"−1.5 to 0 eV": 0.51, "−0.3 to 0 eV": 0.21, "0 to 0.3 eV": 0.31, "0 to 1.5 eV": 0.42}, "shares_at_the_fermi_level_percent": {"Sc 3d": 53, "Ga 4p": 19, "Sb 5p": 18, "Ga 4s": 3, "C 2p": 2, "Sb 5s": 1, "the rest": 4}, "states_at_the_fermi_level_per_eV_per_atom_of_its_element": {"Sc 3d": 0.23, "Ga 4s": 0.045, "Ga 4p": 0.32, "C 2p": 0.017, "Sb 5s": 0.015, "Sb 5p": 0.31}}, "ground_state": {"method": "r²SCAN", "program": "our DFT code", "energy_above_hull_meV_per_atom": 33, "magnetic_order": "none"}, "notes_on_the_results": {"notes": ["Part of Sc 3d lies far down, among the s bands, which pull its lower mark down to −7.4 eV, and can pull its centre too, which comes out at −2.27 eV, so neither is given as a value.", "Part of Ga 4p lies far down, among the s bands, which pull its lower mark down to −5.5 eV, so that isn't given as a value.", "Part of Sb 5p lies far down, among the s bands, which pull its lower mark down to −6.2 eV, so that isn't given as a value.", "Within 1.5 eV of the Fermi level the density of states, per eV and atom and averaged over about 0.1 eV, is highest (1.54) at −1.45 eV. It stays above half of that from −2.08 to −1.32 eV, which reaches beyond those 1.5 eV. Within 1.5 eV of the Fermi level it is lowest (0.20) at −0.10 eV."]}, "run_times": {"this_property": ["Our DFT code, r²SCAN single point with density of states (8 atoms, 432 k-points, 2,420-point k-mesh for the density of states): 38 s on 4 vCPUs (AMD EPYC)."]}}